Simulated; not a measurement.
{"formula": "Ag2HgAuCl6", "space_group": "P1", "property": "magnetic ground state among collinear orders", "method": {"name": "r²SCAN+rVV10", "program": "dft", "known_error": "On insulators without a U in our tests, it told rightly whether a magnet has a net moment or is an antiferromagnet in 124 of 135, missed measured ordered moments by 0.4 μB on average, and gave an order to 9 of 22 that really have none. Its competing phases and elements may have used any of our builds. Put on one zero, their energies agreed within 0.13 meV per atom in nine of ten, but about one magnetic run in fifty ended in another state."}, "notes": ["The moments are spins alone, and a site's is that within a sphere whose radius is about 0.4 of its atom's shortest bond.", "A label such as Cl1 counts that element's sites, in the structure's order.", "The values with spin–orbit coupling rest on a further run, with no atom moved and the spins started along c. All the others leave it out.", "Without a U, the gap in r²SCAN+rVV10 of a compound with moments on an open d shell can be several times too narrow."], "caution": "Some of these results are doubtful; see the notes after them.", "structure": {"cell": {"a": 6.549, "b": 7.064, "c": 6.699, "alpha": 67.87, "beta": 65.59, "gamma": 63.61}, "sites": [["Ag", "1a", 0, 0, 0], ["Ag", "1a", 0.4532, 0.5081, 0.5419], ["Hg", "1a", 0.157, 0.4232, 0.2015], ["Au", "1a", 0.6502, 0.9389, 0.6941], ["Cl", "1a", 0.0247, 0.7131, 0.7851], ["Cl", "1a", 0.2693, 0.184, 0.6177], ["Cl", "1a", 0.3677, 0.6582, 0.1336], ["Cl", "1a", 0.5846, 0.1817, 0.9141], ["Cl", "1a", 0.7224, 0.7291, 0.4421], ["Cl", "1a", 0.9057, 0.2276, 0.277]], "relaxed_in": "r²SCAN+rVV10", "starting_structure": "a calculated one from the Alexandria database"}, "values": {"magnetic_order": "antiferromagnetic", "kind_of_order_is_decided_in_this_method": true, "net_moment_μB_per_formula_unit": 0.0, "site_moments_μB": {"Au": [0.41, -0.41], "Cl1": [0.1, -0.1], "Cl2": [0.1, -0.1], "Cl4": [0.09, -0.09], "Cl5": [0.1, -0.1]}, "with_spin_orbit": {"sizes_of_spin_moments_μB": {"Au": 0.4}}, "without_it_on_the_same_k_points": {"sizes_of_spin_moments_μB": {"Au": 0.41}}, "list_of_orders": [{"order": "the ground state's order (spins opposed in all of the Au–Au pairs at 6.55 Å, none at 6.70 Å and none at 7.06 Å)", "energy_meV_per_magnetic_atom": -3.0}, {"order": "spins opposed in none of the Au–Au pairs at 6.55 Å, all at 6.70 Å and none at 7.06 Å", "energy_meV_per_magnetic_atom": -2.9}, {"order": "spins opposed in none of the Au–Au pairs at 6.55 Å, none at 6.70 Å and all at 7.06 Å", "energy_meV_per_magnetic_atom": -1.9}, {"order": "spins opposed in none of the Au–Au pairs at 6.55 Å, all at 6.70 Å and all at 7.06 Å", "energy_meV_per_magnetic_atom": -1.1}, {"order": "parallel spins", "energy_meV_per_magnetic_atom": 0}]}, "ground_state": {"method": "r²SCAN+rVV10", "program": "dft", "energy_above_hull_meV_per_atom": 59}, "notes_on_the_results": {"notes": ["By their coarse meshes of k-points, the list's energies can be several meV off.", "The crystal's relaxation moved far from the starting structure.", "Spins are opposed in all of the Au–Au pairs at 6.55 Å and in none at 6.70 Å. The spins form alternating (100) layers, 5.6 Å apart. With its spins parallel, the net moment is 1.00 μB per formula unit, which counts the spin outside the spheres too.", "This is the lowest state found from 13 collinear starts. The list's distances and energies, per Au, are from rougher runs with fewer k-points, on the structure relaxed from parallel spins. With the full k-points, and relaxed only where that promised a gain, this state lies 3.0 meV per Au below parallel spins. Relaxing this order promised next to no gain, so its structure is the one to which the parallel start relaxed. The list leaves out further states, from −1.1 up."]}}